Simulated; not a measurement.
{"formula": "Ba2YFeO6", "space_group": "Fm-3m", "property": "lattice thermal conductivity", "of": {"temperature_K": 300}, "method": {"name": "the phonons' Boltzmann equation with three-phonon, four-phonon and isotope scattering but none by spins, and wave-like tunnelling between branches, on forces from r²SCAN+U", "program": "The DFT code, phono3py 4.13 and FourPhonon 1.3, with our own scripts for the force constants", "known_error": "In our test of r²SCAN near 300 K on 44 crystals that are bonded in three dimensions, it lay typically 13% above single crystals' measured values and 50% above polycrystals', and one in ten was off by a factor of 2. None of those was a metal or a magnet, or held hydrogen."}, "notes": ["The crystal is taken as perfectly ordered, and any mixing of its elements on one kind of site, as in a solid solution, would usually lower the conductivity, and greatly if their masses differ widely.", "The conductivity is a mean over directions, for the perfect lattice as it is at 0 K, whether or not that survives to this temperature.", "The force constants were fitted to the forces in 26 randomly displaced supercells, with Born charges found by perturbation theory with PBEsol+U, on the crystal as relaxed in that, with a U of 3.5 eV on Fe.", "The strongest bonds set the cubic forces' share, which says little of a loosely held atom.", "The carriers' medians are weighted by the heat that each mode carries, and that of the free path needn't be the product of the other two. These medians follow whichever modes still carry the heat, so more scattering can raise them.", "Branches are counted from the lowest at each wavevector.", "The phonons' mesh has 729 wavevectors, and a listed mode's share of the heat is that of all its equivalent wavevectors together. The modes nearest Γ also stand for the longer waves that the mesh misses, so their shares, and those of the lowest frequencies, depend on the mesh.", "Tunnelling between branches is in the conductivity, and is left out of the shares of the heat and of the medians.", "The heat capacity and the diffusivity too are the vibrations' alone.", "Wavevectors q are in the reciprocal axes of the conventional cell.", "The remaining notes are on the crystal's structure and ground state.", "In our tests on oxides, the gap in r²SCAN with a U missed measured ones by 0.5 eV on average, and was about as often too wide as too narrow.", "r²SCAN+U can choose the wrong magnetic order, or give one to a crystal that really has none."], "caution": "The crystal's structure or ground state is in some doubt; see the notes after the results.", "values": {"conductivity_W_per_m_K": 7.7, "isotopically_pure_conductivity_W_per_m_K": 7.8, "conductivity_in_100_nm_grains_W_per_m_K": 5.1, "frequency_below_which_heat_is_carried_in_100_nm_grains_cm-1": {"50%": 115, "90%": 254}, "percent_of_heat_by_the_lowest_three_branches_in_100_nm_grains": 47, "lattice_thermal_diffusivity_mm2_per_s": 3.1, "isochoric_heat_capacity_MJ_per_m3_K": 2.48, "heat_carriers": {"median_free_path_nm": 36, "median_speed_km_per_s": 2.9, "median_lifetime_ps": 11, "percent_of_heat_capacity_that_carries_half_the_heat": 0.92}, "frequency_below_which_heat_is_carried_cm-1": {"50%": 75, "90%": 213}, "percent_of_heat_by_frequency_cm-1": {"0 to 50": 29, "50 to 100": 34, "100 to 150": 7, "150 to 200": 19, "200 to 250": 5, "250 to 300": 2, "300 to 350": 0, "over 350": 5}, "percent_of_heat_by_branch": {"1": 18, "2": 19, "3": 27, "4": 1, "5": 0, "6": 2, "7 to 30": 33}, "modes_that_carry_the_most_heat": [{"branch": 3, "at": "q = (1/9, 1/9, 1/9)", "equivalent_wavevectors": 8, "frequency_cm-1": 48, "speed_km_per_s": 5.8, "lifetime_ps": 40, "percent_of_heat": 10.8}, {"branch": 3, "at": "q = (2/9, 0, 0)", "equivalent_wavevectors": 6, "frequency_cm-1": 57, "speed_km_per_s": 5.7, "lifetime_ps": 36, "percent_of_heat": 6.7}, {"branch": 2, "at": "q = (1/9, 1/9, 1/9)", "equivalent_wavevectors": 8, "frequency_cm-1": 29, "speed_km_per_s": 3.5, "lifetime_ps": 45, "percent_of_heat": 4.5}, {"branch": 1, "at": "q = (1/9, 1/9, 1/9)", "equivalent_wavevectors": 8, "frequency_cm-1": 29, "speed_km_per_s": 3.5, "lifetime_ps": 45, "percent_of_heat": 4.5}, {"branch": 3, "at": "q = (1/3, 1/9, 1/9)", "equivalent_wavevectors": 24, "frequency_cm-1": 86, "speed_km_per_s": 4.3, "lifetime_ps": 12, "percent_of_heat": 3.9}, {"branch": 3, "at": "q = (2/9, 2/9, 0)", "equivalent_wavevectors": 12, "frequency_cm-1": 75, "speed_km_per_s": 4.9, "lifetime_ps": 14, "percent_of_heat": 3.2}, {"branch": 2, "at": "q = (1/3, 1/9, 1/9)", "equivalent_wavevectors": 24, "frequency_cm-1": 51, "speed_km_per_s": 2.9, "lifetime_ps": 20, "percent_of_heat": 2.9}, {"branch": 1, "at": "q = (1/3, 1/9, 1/9)", "equivalent_wavevectors": 24, "frequency_cm-1": 50, "speed_km_per_s": 2.9, "lifetime_ps": 20, "percent_of_heat": 2.9}], "heat_capacity_weighted_anharmonic_linewidth_percent_of_frequency": 1.5, "cubic_forces_at_classical_thermal_displacements_percent_of_harmonic": 16, "four_phonon_percent_of_heat_carrying_phonons_scattering": 9, "tunnelling_percent_of_conductivity": 4}, "structure": {"cell": {"a": 8.201}, "sites": [["Ba", "8c", 0.25, 0.25, 0.25], ["Y", "4a", 0, 0, 0], ["Fe", "4b", 0.5, 0.5, 0.5], ["O", "24e", 0.2708, 0, 0]], "relaxed_in": "r²SCAN+U (U = 2.5 eV on Fe)", "starting_structure": "a calculated one from the Alexandria database"}, "ground_state": {"method": "r²SCAN+U", "program": "dft", "energy_above_hull_meV_per_atom": 13, "magnetic_order": "antiferromagnetic"}, "notes_on_the_results": {"notes": ["The forces are those of the antiferromagnetic state that was calculated, at 0 K. Its spins then have less symmetry than the crystal, so the fit averages the force constants over their domains, and misses the harmonic forces by 1.5%. Heat that the spins carry is left out, and so is their scattering of phonons. That scattering would lower the lattice's part, above all where the spins are disordered. In our test at 300 K, MnF₂, MnO and MnTe, and NiO and Fe₂O₃ with a U, came out at 0.7 to 1.4 times their measured conductivities, but Cr₂O₃ at 3.4 times.", "The conductivity would be 10% higher without four-phonon scattering, and unchanged in the relaxation-time approximation.", "Our own correction for the longest sound waves, which phono3py's mesh samples poorly, gives 14% of the conductivity.", "The grains' walls are taken to scatter every phonon. The conductivity in grains includes 0.31 W/(m K) of tunnelling, which was calculated again with the walls' scattering added to the modes' widths.", "Tunnelling isn't calculated again for the mean values without four-phonon scattering and with one isotope of each element, but is held at 0.31 W/(m K).", "By the fitted force constants, the lowest optical mode at Γ is 118 cm⁻¹, with 100% of its kinetic energy on Ba; and the lowest mode of the waves that double the cell, at L, is 88 cm⁻¹, moving the atoms mostly across the wavevector, with 85% of its kinetic energy on Ba and 12% on Y. A mode can be low because its atoms are heavy, so these shares needn't show which atom is held most loosely.", "A separate calculation of its harmonic spectrum, by frozen waves, found no imaginary mode at its own wavevectors.", "The remaining notes are on the crystal's structure and ground state.", "In rougher runs, whose k-points may differ, another magnetic order lies only 0.7 meV per Fe above the one that is given, and has a gap in r²SCAN+U that is about 0.5 eV wider."]}, "run_times": {"this_property": ["Drawing of randomly displaced supercells: 1 s on 4 vCPUs (AMD EPYC).", "r²SCAN+U single point, 30 runs (spin-polarised): from 19 s (60 atoms, 2×2×2 k-mesh) to 80 s (100 atoms, 12 k-points) on 16 vCPUs (AMD EPYC), summing to 19 min.", "PBEsol+U single point, 2 runs (20 atoms, spin-polarised): 11 s (36 k-points) and 22 s (150 k-points) on 4 vCPUs (AMD EPYC).", "PBEsol+U single point (20 atoms, 256 k-points, spin-polarised): 14 s on 16 vCPUs (AMD EPYC).", "PBEsol+U relaxation (20 atoms, 64 k-points, spin-polarised, 5 steps): 9 s on 16 vCPUs (AMD EPYC).", "PBEsol+U single point with band energies (20 atoms, 150 k-points, bands at 63 k-points, spin-polarised): 15 s on 16 vCPUs (AMD EPYC).", "PBEsol+U single point with band energies (20 atoms, 150 k-points, bands at 6 k-points, spin-polarised): 23 s on 4 vCPUs (AMD EPYC).", "PBEsol+U DFPT permittivity and Born charges with their ground state (20 atoms, 96 k-points, 245-point k-mesh for the density and further k-points of its own for the field's response, spin-polarised): 1.9 min on 16 vCPUs (AMD EPYC).", "phono3py and FourPhonon, phonon Boltzmann transport with three-phonon scattering and randomly sampled four-phonon processes, after a fit of force constants to given forces (10 atoms, 729 three-phonon q-points): 46 s on 16 vCPUs (AMD EPYC).", "Together these used 6.1 vCPU-hours."]}}